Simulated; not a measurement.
{"formula": "C24H32CuN8O4S2", "space_group": "P-1", "property": "band gap", "method": {"name": "HSE06, without phonons or spin–orbit coupling", "program": "dft", "known_error": "In our tests on nine magnetic oxides of copper, HSE06's gap was always wider than the measured one, by 1.4 eV on average."}, "notes": ["Excitations within a partly filled d shell can absorb light far below this gap.", "Coordinates of k are in the reciprocal axes of the conventional cell.", "The remaining notes are on the crystal's structure and ground state.", "r²SCAN+rVV10 can choose the wrong magnetic order, or give one to a crystal that really has none."], "caution": "The crystal's structure or ground state is in some doubt; see the notes after the results.", "values": {"band_gap_eV": 3.7, "gap_type": "direct", "valence_top_at": "zone-boundary point k = (0, 0.5, 0)", "conduction_bottom_at": "zone-boundary point k = (0, 0.5, 0)", "least_direct_gap_eV": 3.7, "sizes_of_the_largest_moments_within_atomic_spheres_μB": {"Cu": 0.75}}, "structure": {"cell": {"a": 7.328, "b": 9.121, "c": 10.389, "alpha": 79.72, "beta": 89.8, "gamma": 75.11}, "sites": [["N", "2i", 0.1257, 0.817, 0.5374], ["N", "2i", 0.159, 0.9548, 0.8458], ["N", "2i", 0.1898, 0.8444, 0.1161], ["N", "2i", 0.2346, 0.4218, 0.0152], ["H", "2i", 0.0455, 0.7112, 0.3433], ["H", "2i", 0.0635, 0.0838, 0.2526], ["H", "2i", 0.182, 0.3356, 0.2075], ["H", "2i", 0.1193, 0.4992, 0.6213], ["H", "2i", 0.1284, 0.6494, 0.9156], ["H", "2i", 0.2026, 0.2179, 0.6463], ["H", "2i", 0.2109, 0.4423, 0.4762], ["H", "2i", 0.2233, 0.7823, 0.4712], ["H", "2i", 0.2383, 0.2997, 0.8683], ["H", "2i", 0.1031, 0.5409, 0.1589], ["H", "2i", 0.3724, 0.5966, 0.958], ["H", "2i", 0.3459, 0.451, 0.1917], ["H", "2i", 0.2893, 0.5242, 0.8278], ["H", "2i", 0.3913, 0.9877, 0.9349], ["H", "2i", 0.3975, 0.0788, 0.2483], ["H", "2i", 0.4727, 0.8412, 0.5636], ["Cu", "1a", 0, 0, 0], ["C", "2i", 0.0491, 0.2062, 0.4791], ["C", "2i", 0.0719, 0.2851, 0.5914], ["C", "2i", 0.0839, 0.9148, 0.7444], ["C", "2i", 0.0889, 0.4487, 0.5384], ["C", "2i", 0.1939, 0.8687, 0.6412], ["C", "2i", 0.2178, 0.2947, 0.9741], ["C", "2i", 0.2148, 0.4375, 0.1515], ["C", "2i", 0.2572, 0.5554, 0.9235], ["C", "2i", 0.3023, 0.7795, 0.2012], ["C", "2i", 0.3409, 0.9556, 0.8491], ["C", "2i", 0.3834, 0.873, 0.643], ["C", "2i", 0.4565, 0.9178, 0.7476], ["O", "2i", 0.1782, 0.171, 0.4059], ["O", "2i", 0.1847, 0.1812, 0.0446], ["S", "2i", 0.4539, 0.6851, 0.32]], "relaxed_in": "r²SCAN+rVV10", "starting_structure": "a measured one from the Crystallography Open Database"}, "ground_state": {"method": "r²SCAN+rVV10", "program": "dft", "energy_above_hull_meV_per_atom": 180, "band_gap_eV": 1.87, "magnetic_order": "ferromagnetic", "kind_of_order_is_decided_in_this_method": false}, "notes_on_the_results": {"notes": ["Both edges belong to the minority spin.", "The conduction bands are as low at the zone-boundary point k = (0, 0, 0.5), to within 0.01 eV.", "The remaining notes are on the crystal's structure and ground state.", "Its volume ends 6% smaller than in the measured structure from which it began. The calculation leaves out thermal and zero-point expansion.", "The magnetic order is undecided, since the lowest states are too close to rank with confidence. The spins lie 7.3 Å or more apart and hardly couple, so they would be paramagnetic at all but the lowest temperatures.", "The gap depends on the order: in r²SCAN+rVV10 and on the same k-points, another state, with opposed spins and no net moment, has a gap that is 0.05 eV wider."]}, "run_times": {"this_property": ["HSE06 single point with band energies (71 atoms, 12 k-points, bands at 6 k-points, spin-polarised): 72 s on 32 vCPUs (AMD EPYC)."]}}